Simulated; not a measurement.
{"property": "XPS core-level shifts at a defect", "host": "wurtzite AlN", "formula": "AlN", "space_group": "P6_3mc", "defect": "Cl on a site of N", "symbol": "Cl_N(0)", "charge": 0, "series": ["Core-level shifts of Cl in wurtzite AlN", "Core-level shifts of the host's atoms around a guest on a site of N in wurtzite AlN"], "method": "Every value is calculated by DFT, and not measured, in the plane-wave PAW program VASP 6.6.1. The cell has 160 sites, on a lattice from r²SCAN in our DFT code, with one mean-value k-point, a cutoff of 410 eV and the PAW files Al_GW, Cl_GW and N. The start is the lowest state of this charge in an earlier search of many sites, shapes and spins, in r²SCAN and HSE06. Its relaxation is in the meta-GGA r²SCAN, as a closed shell. That state's bonds, charges and core levels are used to choose at most three atoms, within 5.5 Å of the defect. On that structure, r²SCAN, the screened hybrid HSE06 and the GGA PBEsol give each one's binding energy as the difference of two total energies (ΔSCF), without and with a whole core hole. Its electron leaves the cell, the valence electrons relax, and the atoms and the other core electrons are held. The hole has no spin, and there is no spin–orbit coupling. Such an energy holds a constant of the PAW file, so only its shift is given, from a reference in the same supercell. Our own code aligns each cell with the perfect one by its far atoms' core levels, and takes out the potential of a charged defect's images, as Kumagai and Oba's point charges (Phys. Rev. B 89, 195205) in the crystal's calculated static permittivity. Bader charges are from critic2, with the smooth valence density summed in the whole density's basins, so they can differ from all-electron ones. The warm-ups start from neutral atoms' density, which in a charged cell draws a harmless warning from VASP's mixer (BRMIX).", "definitions": "A positive shift is to a higher binding energy. It's that between two peaks of one sample, with one Fermi level, in the limit of few defects. A defect that moves the Fermi level also moves all the peaks together, which isn't counted. A charged defect's own potential is counted, with no screening by free carriers or by a nearby defect of the other sign. The initial-state part is from the Kohn–Sham core level in the ground state, and the screening part is the rest, which is negative where the electrons screen the hole better than at the reference. The final state is the one that an SCF with a closed shell reached, and there are no satellites, widths or intensities. Few atoms lie beside a dilute defect, so a shift doesn't show that its peak could be seen. A small v is a vacancy.", "lab_check": "This method missed its lab check, whose mark was a mean miss of 25%. On 36 shifts of a host's atom with one or two known bonds changed, r²SCAN's mean miss was 0.63 eV, or 56% of the measured shifts' mean size (59% in HSE06 and 52% in PBEsol). Of the 34 that were measured at 0.3 eV or more, it gave 33 the right sign and 1 almost no shift, but it gave the smaller shift of Si–H in silicon the wrong sign. All are lines of O, C, Si, Ge or As, so no metal's line was checked, and none was measured at a lone defect in a bulk crystal. They are of the same bond at a surface, at an interface or in a film, where its strain, screening and charge differ. Our shift was too large in 13 of the 14 where our defect was charged (mostly O–H), and too small in 15 of the 22 where it was neutral. On 6 shifts between two forms of a guest, mostly in heavily doped or implanted samples, r²SCAN's mean miss was 2.55 eV (89%), with every sign right. Most of that miss is from two shifts in SiO₂ between forms of opposite charge, which it made about 2.5 times too large.", "known_error": "In our tests in r²SCAN, a cell about twice as large moved 35 shifts at 16 charged defects by a mean 0.02 eV (1.5% of their mean size) and at most 0.08, and 12 shifts at 6 neutral ones by a mean 0.04 eV (6%) and at most 0.15, at a deep defect in silicon. A cutoff of 600 eV with harder PAW files for the light elements moved 20 shifts by a mean 0.01 eV (0.7%). Like atoms' core levels in the perfect cells differ by up to 0.04 eV, and mostly by under 0.01, so a shift of under 0.1 eV means little. Searching 47 defects again, with three times the random moves, found a state that was over 0.1 eV lower at 5 of their 154 stable charges (3%), all in oxides.", "notes": ["In our tests on a few gas molecules, the frozen core of this PAW file for Al put two Al 2p shifts a mean 0.15 eV (12%) off all-electron ΔSCF's in PySCF."], "lines": [{"line": "Cl 2p", "atom": "Cl1", "which": "the defect's own Cl", "neighbours_in_r²SCAN": "4 Al at 2.12 to 2.36 Å and 3 N at 2.73 Å", "against": "the line of Cl_N(+2) in the same crystal", "shift_eV": {"r²SCAN": -2.63, "HSE06": -2.63, "PBEsol": -2.47}, "agreement_between_methods": "The three methods agree on the sign. They span 0.16 eV, or 6% of their mean size.", "parts_in_r²SCAN_eV": {"initial_state": -2.41, "screening": -0.22}, "alignment_and_images_included_in_r²SCAN_eV": -0.8, "reference_sites_in_r²SCAN": [{"neighbours": "4 Al at 2.29 to 2.47 Å", "Bader_charge_e": -0.98}]}, {"line": "Al 2p", "atom": "Al2", "which": "the Al whose bonds the defect changes most, or one of several such, which is on or near a site of its own, 2.1 Å from the nearest part of the defect", "neighbours_in_r²SCAN": "4 N at 1.89 to 2.06 Å, 1 Cl at 2.12 Å and 3 Al at 2.58 Å", "against": "the line of Al in the perfect crystal", "shift_eV": {"r²SCAN": 0.05, "HSE06": 0.07, "PBEsol": 0.02}, "agreement_between_methods": "The three methods agree that it's within 0.1 eV of zero. They span 0.05 eV.", "parts_in_r²SCAN_eV": {"initial_state": 0.31, "screening": -0.26}, "alignment_and_images_included_in_r²SCAN_eV": 0.08, "reference_sites_in_r²SCAN": [{"neighbours": "4 N at 1.89 to 1.90 Å", "Bader_charge_e": 2.4}]}, {"line": "N 1s", "atom": "N20", "which": "the N whose bonds the defect changes most, or one of several such, which is on or near a site of its own, 4.2 Å from the nearest part of the defect", "neighbours_in_r²SCAN": "5 Al at 1.96 to 2.06 Å", "against": "the line of N in the perfect crystal", "shift_eV": {"r²SCAN": 0.85, "HSE06": 0.85, "PBEsol": 0.8}, "agreement_between_methods": "The three methods agree on the sign. They span 0.05 eV, or 6% of their mean size.", "parts_in_r²SCAN_eV": {"initial_state": 0.97, "screening": -0.12}, "alignment_and_images_included_in_r²SCAN_eV": 0.08, "reference_sites_in_r²SCAN": [{"neighbours": "4 Al at 1.89 to 1.90 Å", "Bader_charge_e": -2.4}]}], "structure_in_r²SCAN": {"shape": "One Cl lies 0.72 Å from a 4-fold site of N, with 4 Al at 2.12 to 2.36 Å and 3 N at 2.73 Å. Of the host's other atoms, these have drawn together: Al–N from 3.08 to 2.06 Å.", "largest_force_eV_per_Å": 0.02, "nearest_and_most_shifted_atoms": {"columns": "atom, x, y and z (Å from the defect's middle), and initial-state shift (eV; Al 2p, Cl 2p and N 1s) from its own site in the perfect crystal, or for one of the defect's own atoms from its reference", "rows": ["Cl1 0.000 0.000 0.000 -2.41", "Al2 -0.001 0.000 -2.120 +0.31", "Al3 -0.006 -1.804 1.506 +0.38", "Al4 1.564 0.907 1.502 +0.39", "Al5 -1.569 0.903 1.512 +0.35", "N6 -1.633 0.942 -1.975 -0.17", "N7 1.631 0.944 -1.977 -0.17", "N8 -0.002 -1.885 -1.981 -0.17", "N9 1.511 -2.661 0.717 +0.15", "N10 1.540 2.646 0.726 +0.13", "N11 -1.518 -2.661 0.719 +0.14", "N12 3.064 0.022 0.722 +0.15", "N13 -1.549 2.643 0.731 +0.12", "N14 -3.069 0.022 0.724 +0.13", "Al15 1.547 2.661 -1.193 +0.08", "Al16 -1.555 2.659 -1.189 +0.08", "N17 1.642 0.954 3.366 -0.35", "N18 -0.002 -1.907 3.373 -0.35", "N19 -1.654 0.960 3.376 -0.38", "N20 -0.001 0.000 -4.183 +0.97"]}, "references": {"Cl_N(+2)": "One Cl lies on a 4-fold site of N, with 4 Al at 2.29 to 2.47 Å. Of the host's other atoms, these have drawn together: Al–N from 3.08 to 2.28 Å."}, "primitive_cell_Å": ["3.1071 0.0000 0.0000", "-1.5536 2.6908 0.0000", "0.0000 0.0000 4.9789"], "supercell_matrix": [[-4, 0, 0], [1, -2, 2], [2, 5, 0]], "nearest_image_Å": 12.4}, "run_times": ["r²SCAN relaxation in VASP, with core levels and a triplet's single point, 2 runs (160 atoms): 262 to 370 s each on 16 vCPUs (AMD EPYC).", "r²SCAN relaxation of the perfect cell in VASP, with core levels (160 atoms): 205 s on 16 vCPUs (AMD EPYC).", "r²SCAN single point in VASP, and its Bader charges in critic2, 3 runs (160 atoms): 220 to 279 s each on 16 vCPUs (AMD EPYC).", "r²SCAN single points without a core hole and with each, in VASP, from a semilocal warm-up, 4 runs (160 atoms): 252 to 858 s each on 16 vCPUs (AMD EPYC, Intel Xeon).", "HSE06 single point without a core hole, in VASP, from a semilocal warm-up, 3 runs (160 atoms): 392 to 645 s each on 16 vCPUs (AMD EPYC, Intel Xeon).", "HSE06 single point with a core hole, in VASP, from a semilocal warm-up, 6 runs (160 atoms): 383 to 569 s each on 16 vCPUs (AMD EPYC, Intel Xeon).", "PBEsol single points without a core hole and with each, in VASP, from a semilocal warm-up, 4 runs (160 atoms): 89 to 268 s each on 16 vCPUs (AMD EPYC, Intel Xeon).", "PBEsol single point without a core hole, in VASP, from a semilocal warm-up (160 atoms): 59 s on 16 vCPUs (Intel Xeon)."]}